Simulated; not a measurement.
{"formula": "Y3Co3In", "space_group": "Cmcm", "property": "magnetic ground state among collinear orders", "method": {"name": "r²SCAN", "program": "dft", "known_error": "On metals of V to Ni other than oxides and halides in our tests, it told rightly whether a magnet has a net moment or is an antiferromagnet in 82 of 96, made strong magnets' net moments 14% too large on average, and gave moments to 13 of 22 that have no magnetic order. Its competing phases and elements may have used any of our builds. Put on one zero, their energies agreed within 0.13 meV per atom in nine of ten, but about one magnetic run in fifty ended in another state."}, "notes": ["The moments are spins alone, and a site's is that within a sphere whose radius is about 0.4 of its atom's shortest bond.", "A label such as Y1 counts that element's sites, in the structure's order.", "r²SCAN puts the magnetic metals Cr, Fe and Co too low in energy beside many of their compounds, so one that has been made can seem unstable, most of all where that element is among its competing phases.", "Plain r²SCAN's moments in the antiferromagnetic metals that we tested were about right where the measured ones are large, but 1 to 2 μB too high where those are about 2 μB or less. Plain r²SCAN also gives moments, small or large, to many metals that have no magnetic order."], "caution": "Some of these results are doubtful; see the notes after them.", "values": {"magnetic_order": "antiferromagnetic", "kind_of_order_is_decided_in_this_method": true, "net_moment_μB_per_formula_unit": 0.0, "site_moments_μB": {"Y1": [0.1, -0.1], "Co1": [1.39, -1.39], "Co2": [1.3, -1.3], "In": [0.04, -0.04]}, "list_of_orders": [{"order": "the ground state's order (spins opposed in none of the Co2–Co2 pairs at 3.37 Å, none of the Co1–Co1 pairs at 4.30 Å and all of the Co2–Co2 pairs at 4.71 Å)", "energy_meV_per_magnetic_atom": -35}, {"order": "spins opposed in all of the Co2–Co2 pairs at 3.37 Å, all of the Co1–Co1 pairs at 4.30 Å and half of the Co2–Co2 pairs at 4.71 Å", "energy_meV_per_magnetic_atom": -30}, {"order": "spins opposed in none of the Co2–Co2 pairs at 3.37 Å, all of the Co1–Co1 pairs at 4.30 Å and half of the Co2–Co2 pairs at 4.71 Å", "energy_meV_per_magnetic_atom": -23}, {"order": "parallel spins", "energy_meV_per_magnetic_atom": 0}]}, "structure": {"cell": {"a": 4.319, "b": 10.029, "c": 13.106}, "sites": [["Y", "4c", 0, 0.0126, 0.25], ["Y", "8f", 0, 0.2987, 0.1046], ["Co", "4c", 0, 0.7096, 0.25], ["Co", "8f", 0, 0.4056, 0.6047], ["In", "4a", 0, 0, 0]], "relaxed_in": "r²SCAN", "starting_structure": "a calculated one from the Open Quantum Materials Database"}, "ground_state": {"method": "r²SCAN", "program": "dft", "energy_above_hull_meV_per_atom": 100}, "notes_on_the_results": {"notes": ["By their coarse meshes of k-points, the list's energies can be several meV off.", "Spins are parallel out to 4.32 Å, and opposed in all of the Co2–Co2 pairs at 4.68 Å and in all of the Co1–Co2 pairs at 4.81 Å. The spins form alternating (100) layers, 2.2 Å apart.", "This is the lowest state found from 22 collinear starts. The list's distances and energies, per Co, are from rougher runs with fewer k-points, on the structure relaxed from parallel spins. With the two compared states relaxed and with the full k-points, this state lies 37 meV per Co below parallel spins. The list leaves out further states, from −3.7 up."]}}